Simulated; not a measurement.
{"material": "La₂Sn₅ on BAs(001)", "family": "metallic compounds on III–V and II–VI semiconductors", "design": {"semiconductor": "BAs", "face": "(001)", "contact": "La2Sn5"}, "name": "La₂Sn₅ on BAs(001)", "semiconductor": "BAs", "semiconductor_face": "(001)", "contact": "La2Sn5", "contact_structure": "relaxed from COD 1563209", "contact_space_group": "Cmmm", "spin": "none, so any magnetic order is left out", "terminating_element": null, "segregated_element": null, "method": "Periodic cells of alternating semiconductor and contact, each with two interfaces and its own orientation of the contact, which takes the strain. The learned potential PET-MAD chose each cell's endings and arrangement. Our DFT code then relaxed all but the semiconductor's middle in r²SCAN (PAW, 480 eV). A barrier joins r²SCAN's Fermi level to the bulk's HSE06 band edges through the electrostatic potential in that middle, with spin–orbit coupling in the valence edge. It and the interface energy are means of the cell's two interfaces. The interface energy is against the bulk semiconductor and the strained contact, whose strain energy is the learned potential's, at the chemical potentials given, which are in the middle of any range that is left free, and against the pure element for any added atoms. That with no reservoir has each cell at the potentials that favour it least, of those that the two crystals allow. A relaxation has settled once its forces are under 0.12 eV/Å and the next step promises under 0.03 eV, or once they are under 0.35 eV/Å and two steps have gained under 0.03 eV.", "check_against_measurements": {"summary": "This method failed its comparison with measurements on such contacts. Against 47 published barriers of cleanly laid contacts on III–V crystals, nearly all pure metals and two on an antimony-covered face, it was 0.30 eV off (root mean square), and 0.19 eV too low on average. The difference between two contacts on one crystal was 0.22 eV off, which is worse than the 0.17 eV of predicting none, though the difference between two semiconductors under one metal did beat that. These compounds, the ordered alloys and interface energies are unchecked. So these values are this method's, and aren't known to be a real contact's.", "properties": {}}, "notes": ["arsenic's chemical potential is against its layers as r²SCAN relaxed them, which lie much further apart than in grey arsenic", "every interface is clean and at 0 K; the search lets the outer 3 to 4 Å of each crystal mix, which for a reactive metal can take up most or all of the contact, as that may be only 11 Å thick", "the search is short and can miss the lowest arrangement, and the barriers have no image lowering or band bending", "the k-mesh is shifted to leave out the zone's centre, so states at a band's very edge aren't sampled; a negative barrier means that the Fermi level lies in the band, and its size is rough", "VASP supplied the band edges' small steps from the k-mesh to the true extrema, and the spin–orbit shift"], "caution": "Some of these results are doubtful; see the notes after them.", "electron_barrier_eV": 1.16, "hole_barrier_eV": 0.6, "hse06_band_gap_eV": 1.76, "interface_energy_J_per_m2": -0.13, "interface_energy_with_no_reservoir_J_per_m2": 0.48, "values_are": "means over the cells", "cells_without_a_result": 0, "barrier_standard_error_eV": 0.14, "barrier_standard_error_is": "from the 0.14 eV by which such a contact's cells usually scatter", "chemical_potentials_against_the_elements_eV": {"B": -0.1, "As": -0.1, "La": -1.29, "Sn": -0.51}, "cells": [{"contact_face": "(010)", "contact_strains_percent": [3.1, 1.6], "area_angstrom2": 45.8, "formula": "As36B32La12Sn24", "electron_barrier_eV": 1.16, "hole_barrier_eV": 0.6, "interface_energy_J_per_m2": -0.13, "k_mesh": [4, 4, 1], "largest_force_eV_per_angstrom": 0.044, "relaxation_settled": true, "thickest_mixed_layer_angstrom": 0.0, "contact_atoms": 36, "contact_atoms_over_3.6_angstrom_from_the_semiconductors": 32, "structure_from_the_learned_potential": {"lattice_angstrom": [[6.769, 0.0, 0.0], [0.0, 6.769, 0.0], [3.384, -3.409, 44.521]], "species": ["Sn", "Sn", "Sn", "Sn", "La", "La", "As", "As", "As", "As", "B", "B", "B", "B", "As", "As", "As", "As", "B", "B", "B", "B", "As", "As", "As", "As", "B", "B", "B", "B", "As", "As", "As", "As", "B", "B", "B", "B", "As", "As", "As", "As", "B", "B", "B", "B", "As", "As", "As", "As", "B", "B", "B", "B", "As", "As", "As", "As", "B", "B", "B", "B", "As", "As", "As", "As", "B", "B", "B", "B", "As", "As", "As", "As", "La", "La", "Sn", "Sn", "Sn", "Sn", "La", "La", "Sn", "Sn", "Sn", "Sn", "Sn", "Sn", "La", "La", "Sn", "Sn", "Sn", "Sn", "La", "La", "Sn", "Sn", "Sn", "Sn", "Sn", "Sn", "La", "La"], "cartesian_positions_angstrom": [[0.017, 1.68, -13.931], [3.393, 5.102, -13.922], [5.089, 3.388, -12.109], [1.702, 6.776, -12.018], [1.701, 3.394, -11.173], [5.074, 6.778, -10.892], [3.385, 4.828, -8.988], [3.379, 1.94, -8.992], [0.009, 4.801, -8.984], [6.771, 1.975, -8.981], [5.079, 5.013, -7.79], [5.073, 1.759, -7.789], [1.694, 5.02, -7.774], [1.696, 1.751, -7.774], [5.08, 6.771, -6.654], [1.691, 6.771, -6.642], [1.696, 3.386, -6.512], [5.075, 3.386, -6.51], [3.384, 3.386, -5.345], [3.388, 6.77, -5.428], [0.001, 3.385, -5.348], [-0.003, 6.77, -5.426], [3.386, 5.091, -4.189], [3.386, 1.68, -4.189], [-0.001, 5.09, -4.189], [-0.0, 1.681, -4.189], [5.077, 1.692, -2.992], [5.077, 5.077, -2.992], [1.692, 1.692, -2.992], [1.692, 5.077, -2.992], [5.077, 3.384, -1.795], [5.077, 6.769, -1.795], [1.692, 3.384, -1.795], [1.692, 6.769, -1.795], [0.0, 6.769, -0.598], [0.0, 3.384, -0.598], [3.384, 6.769, -0.598], [3.384, 3.384, -0.598], [0.0, 1.692, 0.598], [0.0, 5.077, 0.598], [3.384, 1.692, 0.598], [3.384, 5.077, 0.598], [1.692, 5.077, 1.795], [1.692, 1.692, 1.795], [5.077, 5.077, 1.795], [5.077, 1.692, 1.795], [1.692, 6.769, 2.992], [1.692, 3.384, 2.992], [5.077, 6.769, 2.992], [5.077, 3.384, 2.992], [3.375, 3.384, 4.186], [3.374, 6.767, 4.188], [0.008, 3.383, 4.186], [0.009, 6.767, 4.188], [3.368, 5.074, 5.385], [3.369, 1.693, 5.384], [0.016, 5.073, 5.385], [0.015, 1.692, 5.384], [5.076, 5.075, 6.536], [5.076, 1.688, 6.537], [1.691, 1.692, 6.626], [1.692, 5.073, 6.628], [5.074, 3.383, 7.697], [5.075, 6.766, 7.701], [1.691, 0.0, 7.841], [1.69, 3.381, 7.85], [3.443, 6.765, 8.966], [6.706, 6.764, 8.967], [3.449, 3.379, 8.981], [6.697, 3.385, 8.98], [6.481, 1.688, 10.172], [3.662, 1.68, 10.175], [3.65, 5.074, 10.175], [6.499, 5.081, 10.178], [1.683, 3.386, 12.085], [5.07, 6.758, 12.38], [1.688, 6.757, 13.212], [5.079, 3.37, 13.303], [3.365, 5.069, 15.118], [0.019, 1.675, 15.124], [6.79, 5.051, 15.809], [3.359, 1.697, 15.807], [5.077, 3.368, 18.095], [1.695, 6.753, 18.103], [1.696, 3.369, 18.112], [5.08, 6.755, 18.079], [6.772, 1.681, 20.365], [3.384, 5.063, 20.366], [6.762, 5.064, 20.504], [3.389, 1.673, 20.506], [5.073, 3.372, 22.858], [1.688, 6.756, 22.854], [5.081, 6.75, 22.858], [1.697, 3.367, 22.857], [6.769, 5.062, 25.209], [3.388, 1.668, 25.209], [3.386, 5.06, 25.352], [6.772, 1.677, 25.35], [5.085, 6.747, 27.634], [1.701, 3.363, 27.604], [5.077, 3.372, 27.608], [1.691, 6.757, 27.616], [6.792, 5.039, 29.913], [3.381, 1.697, 29.912]]}, "structure_relaxed_in_r2scan": {"lattice_angstrom": [[6.769, 0.0, 0.0], [0.0, 6.769, 0.0], [3.386, -3.399, 44.956]], "species": ["Sn", "Sn", "Sn", "Sn", "La", "La", "As", "As", "As", "As", "B", "B", "B", "B", "As", "As", "As", "As", "B", "B", "B", "B", "As", "As", "As", "As", "B", "B", "B", "B", "As", "As", "As", "As", "B", "B", "B", "B", "As", "As", "As", "As", "B", "B", "B", "B", "As", "As", "As", "As", "B", "B", "B", "B", "As", "As", "As", "As", "B", "B", "B", "B", "As", "As", "As", "As", "B", "B", "B", "B", "As", "As", "As", "As", "La", "La", "Sn", "Sn", "Sn", "Sn", "La", "La", "Sn", "Sn", "Sn", "Sn", "Sn", "Sn", "La", "La", "Sn", "Sn", "Sn", "Sn", "La", "La", "Sn", "Sn", "Sn", "Sn", "Sn", "Sn", "La", "La"], "cartesian_positions_angstrom": [[-0.01, 1.671, -14.029], [3.395, 5.101, -14.03], [5.077, 3.387, -12.191], [1.693, 6.77, -12.136], [1.693, 3.387, -11.412], [5.077, 6.772, -11.2], [3.384, 4.728, -9.019], [3.374, 2.046, -9.022], [0.01, 4.73, -9.023], [6.77, 2.034, -9.02], [5.082, 4.977, -7.816], [5.072, 1.792, -7.816], [1.693, 4.993, -7.801], [1.691, 1.775, -7.801], [5.076, 6.769, -6.691], [1.692, 6.768, -6.682], [1.692, 3.384, -6.513], [5.078, 3.384, -6.506], [3.384, 3.383, -5.341], [3.383, 6.768, -5.452], [0.001, 3.386, -5.34], [0.0, 6.77, -5.453], [3.385, 5.092, -4.195], [3.386, 1.675, -4.195], [-0.002, 5.094, -4.195], [-0.0, 1.676, -4.195], [5.077, 1.692, -2.992], [5.077, 5.077, -2.992], [1.692, 1.692, -2.992], [1.692, 5.077, -2.992], [5.077, 3.384, -1.795], [5.077, 6.769, -1.795], [1.692, 3.384, -1.795], [1.692, 6.769, -1.795], [0.0, 6.769, -0.598], [0.0, 3.384, -0.598], [3.384, 6.769, -0.598], [3.384, 3.384, -0.598], [0.0, 1.692, 0.598], [0.0, 5.077, 0.598], [3.384, 1.692, 0.598], [3.384, 5.077, 0.598], [1.692, 5.077, 1.795], [1.692, 1.692, 1.795], [5.077, 5.077, 1.795], [5.077, 1.692, 1.795], [1.692, 6.769, 2.992], [1.692, 3.384, 2.992], [5.077, 6.769, 2.992], [5.077, 3.384, 2.992], [3.37, 3.385, 4.191], [3.37, 6.77, 4.192], [0.014, 3.384, 4.191], [0.015, 6.769, 4.192], [3.366, 5.077, 5.392], [3.364, 1.694, 5.393], [0.021, 5.075, 5.392], [0.019, 1.692, 5.393], [5.078, 5.077, 6.533], [5.076, 1.692, 6.533], [1.691, 1.693, 6.651], [1.694, 5.077, 6.649], [5.077, 3.384, 7.697], [5.077, 6.769, 7.702], [1.692, -0.0, 7.876], [1.692, 3.386, 7.886], [3.469, 6.769, 8.99], [6.685, 6.77, 8.99], [3.484, 3.379, 9.006], [6.67, 3.39, 9.007], [6.424, 1.691, 10.207], [3.737, 1.681, 10.211], [3.734, 5.078, 10.206], [6.415, 5.088, 10.21], [1.692, 3.381, 12.349], [5.077, 6.765, 12.578], [1.694, 6.764, 13.288], [5.078, 3.38, 13.35], [3.362, 5.062, 15.181], [0.024, 1.695, 15.18], [6.785, 5.073, 15.87], [3.372, 1.683, 15.87], [5.08, 3.375, 18.164], [1.695, 6.76, 18.172], [1.694, 3.376, 18.18], [5.078, 6.76, 18.184], [6.769, 1.68, 20.515], [3.387, 5.069, 20.514], [6.772, 5.062, 20.608], [3.384, 1.687, 20.608], [5.077, 3.375, 23.028], [1.692, 6.76, 23.025], [5.078, 6.76, 23.024], [1.694, 3.375, 23.024], [6.776, 5.064, 25.45], [3.381, 1.681, 25.45], [3.389, 5.066, 25.535], [6.768, 1.68, 25.536], [5.079, 6.758, 27.874], [1.695, 3.374, 27.878], [5.078, 3.373, 27.889], [1.694, 6.756, 27.898], [6.767, 5.052, 30.203], [3.389, 1.691, 30.203]]}}], "notes_on_the_results": {"notes": ["in cell 1 the two interfaces together are rich in the semiconductor's anions, as the search could choose among a face's endings and add atoms; a real contact with fewer to draw on could have another barrier", "a negative interface energy may mean that the two crystals gain by reacting, or may come from where a free chemical potential was put in its range. The barrier is that of the arrangements found, and another search could give a different one", "the search could add or remove atoms at the chemical potentials given, as if from a reservoir, and the interface energy includes what that gained; had the two crystals been their only source, with pure elements left over, the same cells would give 0.48 J/m², or less if those elements reacted in turn"]}, "run_times": ["structure search with the learned potential PET-MAD (104 atoms): 591 s on 16 vCPUs (AMD EPYC).", "r²SCAN relaxation in our DFT code (104 atoms): 99 s on 16 vCPUs (AMD EPYC).", "r²SCAN single point in our DFT code (104 atoms): 272 s on 16 vCPUs (AMD EPYC)."]}